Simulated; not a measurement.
{"material": "amorphous Ta₁O₁.₅₂N₀.₆₅ on 4H-SiC", "family": "amorphous insulators on GaN and silicon carbide", "design": {"channel": "4H-SiC", "host": "Ta", "guest": null, "share": 0.3, "nitrogen": 0.3}, "what": "one cell of amorphous Ta₁O₁.₅₂N₀.₆₅", "formula": "Ta31N21O46", "method": "Quenched from the melt with the learned potential PET-MAD, which also gave the vibrations, and relaxed with its cell in r²SCAN (our DFT code). The gap with vibrations is from one snapshot, so its difference from the gap at rest is noisy. A gap is at Γ. It passes over one filled level for every 20 anions, and up to as many empty ones that are spread over fewer than ten atoms. The optical permittivity is from r²SCAN in VASP.", "check_against_measurements": {"summary": "Barriers for holes were compared with 18 photoemission values from three groups, mostly of simple oxides on GaN. A change of insulator within one group's values was 0.63 eV off, against 1.03 eV for predicting no change, but among the metal oxides alone it was hardly better than predicting no change. Barriers for electrons failed the same check (1.6 eV off, no better than no change), and oxynitrides, the interface's own dipole and the other properties are unchecked.", "properties": {"barrier for holes": {"bar": "missed, with an error in a change of 0.63 eV, where 0.5 was allowed and predicting no change gives 1.03", "least_change_taken_as_resolved": "0.65 eV"}}, "failed": {"barrier for electrons": "an error in a change of 1.63 eV, against a bar of 0.50 and 1.60 for predicting no change"}}, "known_limit": "Against 12 measured cases on GaN and SiC, ten of this method's conduction edges were within about 0.8 eV, as often high as low. MgO's was about 3 eV too low, and that of an oxide of Al and Ti 1.5 eV too high. So a change in the barrier for electrons between insulators was no better than predicting none.", "caveats": ["By our own rule, a cell is partly crystallised if its cations' strongest Bragg peak is over half a perfect crystal's. Glassy ones have 0.15 to 0.4 of it, and some lie between.", "The hybrid's gaps of these glasses can miss those of real films by about 2 eV either way. Silica's is 9.9 eV against a measured 8.9 (Afanas'ev and Stesmans, 2000), and MgO's barriers on GaN are 2.3 eV for holes and 0.1 for electrons, against a measured 1.2 and 2.8 (Supardan and colleagues, 2019)."], "quench_ps": 13.8, "partly_crystallised": false, "density_g_cm3": 8.179, "optical_permittivity_zz": 5.463, "gap_ev": {"r2scan": 3.045, "hse06": 3.872, "dielectric_dependent_pbe0": 4.095, "dielectric_dependent_pbe0_with_vibrations": 3.76}, "cations": {"Ta": {"anions_around": 5.871, "median_bond_angstrom": 2.016}}, "largest_force_left_ev_angstrom": 0.015, "structure_from_learned_potential": {"lattice_angstrom": [[11.105, 0.0, 0.0], [0.0, 11.105, 0.0], [0.0, 0.0, 11.105]], "sites_fractional": [["N", 0.1382, 0.84, 0.2488], ["Ta", 0.4934, 0.6457, 0.4672], ["Ta", 0.6964, 0.0627, 0.1045], ["Ta", 0.3018, 0.7726, 0.3057], ["N", 0.768, 0.1081, 0.5485], ["O", 0.5742, 0.0832, 0.9907], ["O", 0.7188, 0.9284, 0.3688], ["Ta", 0.4356, 0.6328, 0.8113], ["Ta", 0.1729, 0.1753, 0.7102], ["O", 0.502, 0.4875, 0.7534], ["O", 0.2672, 0.2734, 0.4548], ["N", 0.9086, 0.2399, 0.3998], ["Ta", 0.1019, 0.2729, 0.0642], ["Ta", 0.7972, 0.2861, 0.9137], ["N", 0.1741, 0.8255, 0.7252], ["O", 0.7091, 0.6384, 0.0995], ["O", 0.5793, 0.9903, 0.2036], ["O", 0.8391, 0.0875, 0.9573], ["Ta", 0.6429, 0.5034, 0.1956], ["O", 0.7964, 0.4231, 0.2205], ["Ta", 0.2743, 0.9226, 0.8428], ["Ta", 0.8749, 0.2577, 0.6004], ["O", 0.6662, 0.7851, 0.7811], ["O", 0.9003, 0.4226, 0.586], ["N", 0.4241, 0.4613, 0.4946], ["O", 0.4987, 0.5211, 0.0934], ["O", 0.3303, 0.4298, 0.2431], ["O", 0.7208, 0.1588, 0.2756], ["N", 0.3093, 0.6485, 0.431], ["Ta", 0.971, 0.5681, 0.5175], ["O", 0.5992, 0.5659, 0.3367], ["O", 0.3933, 0.1708, 0.3075], ["Ta", 0.0876, 0.2741, 0.4066], ["O", 0.1164, 0.0469, 0.8276], ["N", 0.2722, 0.675, 0.1536], ["O", 0.0055, 0.6063, 0.1155], ["Ta", 0.0531, 0.9874, 0.2319], ["O", 0.9628, 0.9665, 0.3772], ["O", 0.6371, 0.2617, 0.8682], ["N", 0.3152, 0.5552, 0.9065], ["O", 0.8861, 0.2372, 0.7758], ["Ta", 0.4418, 0.3262, 0.3448], ["O", 0.2232, 0.8605, 0.987], ["O", 0.8003, 0.4553, 0.9206], ["N", 0.945, 0.3145, 0.0338], ["Ta", 0.2016, 0.4378, 0.832], ["O", 0.5408, 0.6783, 0.9361], ["O", 0.1019, 0.0959, 0.0719], ["Ta", 0.5939, 0.1456, 0.5695], ["O", 0.1573, 0.0923, 0.3416], ["O", 0.4916, 0.2392, 0.6911], ["Ta", 0.0168, 0.7599, 0.7724], ["N", 0.0689, 0.6833, 0.9156], ["O", 0.5604, 0.3519, 0.2282], ["O", 0.935, 0.8991, 0.8223], ["N", 0.1016, 0.4422, 0.4576], ["N", 0.4805, 0.7572, 0.3183], ["N", 0.5611, 0.2814, 0.4681], ["Ta", 0.5178, 0.1342, 0.8319], ["N", 0.4234, 0.701, 0.6369], ["N", 0.5835, 0.0227, 0.7237], ["N", 0.4903, 0.0317, 0.4824], ["O", 0.1647, 0.2666, 0.8809], ["O", 0.2169, 0.5599, 0.6748], ["Ta", 0.5457, 0.9141, 0.3543], ["Ta", 0.8204, 0.0629, 0.3873], ["Ta", 0.8701, 0.2707, 0.2148], ["Ta", 0.6965, 0.7441, 0.9654], ["N", 0.0505, 0.2061, 0.5956], ["Ta", 0.3314, 0.5234, 0.1009], ["O", 0.7063, 0.3164, 0.6433], ["N", 0.9939, 0.8888, 0.0739], ["Ta", 0.1111, 0.7517, 0.0867], ["N", 0.2532, 0.3383, 0.6926], ["Ta", 0.5686, 0.412, 0.6086], ["O", 0.3621, 0.9486, 0.2996], ["Ta", 0.9462, 0.5552, 0.9643], ["O", 0.9323, 0.6577, 0.6703], ["O", 0.8783, 0.605, 0.3987], ["Ta", 0.2565, 0.4422, 0.5479], ["N", 0.063, 0.2922, 0.2325], ["O", 0.8928, 0.0772, 0.1919], ["O", 0.0356, 0.4671, 0.844], ["O", 0.0923, 0.7001, 0.5134], ["O", 0.2657, 0.884, 0.4807], ["O", 0.2699, 0.0844, 0.6036], ["Ta", 0.9852, 0.0067, 0.9485], ["O", 0.6279, 0.5587, 0.5602], ["O", 0.7184, 0.8927, 0.0361], ["O", 0.8439, 0.6831, 0.9064], ["Ta", 0.55, 0.8512, 0.6855], ["Ta", 0.315, 0.0649, 0.4287], ["Ta", 0.2419, 0.7439, 0.5749], ["O", 0.7378, 0.2376, 0.0798], ["O", 0.1999, 0.4178, 0.0346], ["O", 0.3503, 0.0866, 0.8465], ["N", 0.4183, 0.8395, 0.8101], ["O", 0.5836, 0.8061, 0.5167]]}, "structure_after_r2scan": {"lattice_angstrom": [[11.272, -0.226, -0.411], [-0.226, 11.224, 0.031], [-0.411, 0.031, 10.674]], "sites_fractional": [["N", 0.1362, 0.8403, 0.2391], ["Ta", 0.5057, 0.6364, 0.4817], ["Ta", 0.6967, 0.0506, 0.1041], ["Ta", 0.2901, 0.759, 0.3192], ["N", 0.7725, 0.1065, 0.5498], ["O", 0.5661, 0.0638, 0.9855], ["O", 0.7225, 0.9199, 0.3708], ["Ta", 0.4421, 0.5931, 0.8062], ["Ta", 0.1919, 0.1901, 0.7122], ["O", 0.5204, 0.4609, 0.7711], ["O", 0.2616, 0.3113, 0.4473], ["N", 0.9144, 0.2254, 0.4014], ["Ta", 0.0894, 0.2795, 0.0699], ["Ta", 0.7912, 0.2754, 0.8926], ["N", 0.1599, 0.857, 0.712], ["O", 0.7098, 0.6257, 0.0956], ["O", 0.572, 0.9771, 0.2022], ["O", 0.8203, 0.0738, 0.9442], ["Ta", 0.6454, 0.5122, 0.2116], ["O", 0.7915, 0.413, 0.2273], ["Ta", 0.2621, 0.94, 0.8346], ["Ta", 0.8789, 0.2501, 0.6], ["O", 0.6553, 0.8181, 0.7964], ["O", 0.8758, 0.4155, 0.5596], ["N", 0.4394, 0.4591, 0.4946], ["O", 0.49, 0.5544, 0.1345], ["O", 0.3299, 0.4027, 0.2334], ["O", 0.7218, 0.1466, 0.2722], ["N", 0.2939, 0.6393, 0.4606], ["Ta", 0.9575, 0.5668, 0.5239], ["O", 0.6289, 0.585, 0.3574], ["O", 0.3977, 0.1672, 0.3442], ["Ta", 0.0872, 0.2934, 0.4214], ["O", 0.1206, 0.0573, 0.8235], ["N", 0.2527, 0.6665, 0.1626], ["O", 0.0013, 0.615, 0.0886], ["Ta", 0.0476, 0.9839, 0.2212], ["O", 0.9715, 0.962, 0.3789], ["O", 0.6169, 0.2695, 0.8849], ["N", 0.3324, 0.5276, 0.9259], ["O", 0.9064, 0.213, 0.7829], ["Ta", 0.4469, 0.3292, 0.3574], ["O", 0.2382, 0.8517, 0.9798], ["O", 0.8111, 0.4433, 0.8934], ["N", 0.9318, 0.2983, 0.0287], ["Ta", 0.1952, 0.44, 0.8407], ["O", 0.5321, 0.6831, 0.9277], ["O", 0.0881, 0.103, 0.0715], ["Ta", 0.6027, 0.1345, 0.569], ["O", 0.1687, 0.0796, 0.3278], ["O", 0.4939, 0.2372, 0.6714], ["Ta", 0.0037, 0.7713, 0.7271], ["N", 0.0562, 0.7017, 0.8817], ["O", 0.5559, 0.362, 0.2357], ["O", 0.9297, 0.9099, 0.784], ["N", 0.097, 0.4561, 0.477], ["N", 0.4654, 0.7401, 0.3305], ["N", 0.5917, 0.288, 0.4723], ["Ta", 0.5137, 0.1421, 0.8317], ["N", 0.4512, 0.6955, 0.65], ["N", 0.5959, 0.0392, 0.7309], ["N", 0.5027, 0.0034, 0.494], ["O", 0.1662, 0.2723, 0.8864], ["O", 0.2667, 0.5795, 0.7045], ["Ta", 0.5483, 0.8983, 0.3536], ["Ta", 0.8313, 0.0516, 0.3865], ["Ta", 0.8614, 0.2689, 0.2113], ["Ta", 0.6929, 0.7452, 0.9661], ["N", 0.0546, 0.2185, 0.6037], ["Ta", 0.3252, 0.5253, 0.111], ["O", 0.7256, 0.3013, 0.69], ["N", 0.9954, 0.8943, 0.0455], ["Ta", 0.1116, 0.7601, 0.0683], ["N", 0.2562, 0.3569, 0.6958], ["Ta", 0.5913, 0.3971, 0.6183], ["O", 0.3627, 0.9307, 0.2972], ["Ta", 0.94, 0.5687, 0.9289], ["O", 0.8873, 0.6603, 0.6527], ["O", 0.8993, 0.6178, 0.3806], ["Ta", 0.2657, 0.4688, 0.5415], ["N", 0.0548, 0.2994, 0.2402], ["O", 0.8836, 0.0623, 0.1915], ["O", 0.035, 0.4813, 0.8124], ["O", 0.0921, 0.6879, 0.5844], ["O", 0.268, 0.8689, 0.4849], ["O", 0.2684, 0.0956, 0.5873], ["Ta", 0.9718, 0.0164, 0.9207], ["O", 0.6397, 0.5526, 0.5853], ["O", 0.7249, 0.8826, 0.0586], ["O", 0.824, 0.6841, 0.8941], ["Ta", 0.5469, 0.8698, 0.673], ["Ta", 0.3121, 0.0424, 0.4239], ["Ta", 0.2678, 0.7554, 0.6195], ["O", 0.737, 0.2239, 0.0692], ["O", 0.1692, 0.4366, 0.0377], ["O", 0.3425, 0.1087, 0.8369], ["N", 0.3866, 0.8737, 0.7447], ["O", 0.603, 0.7967, 0.522]]}, "run_times": ["r²SCAN and HSE06 on the channel's crystal in our DFT code (8 atoms): 8 s on 16 vCPUs (Intel Xeon).", "melt, quench and vibrations of the glass with PET-MAD, 6 runs (98 atoms): 1,614 to 2,679 s each on 4 vCPUs (AMD EPYC).", "r²SCAN relaxation of the glass in our DFT code, 6 runs (98 atoms): 198 to 735 s each on 16 vCPUs (AMD EPYC, Intel Xeon).", "levels of the glass in our DFT code, once with HSE06 and twice with dielectric-dependent PBE0, 6 runs (98 atoms): 195 to 745 s each on 16 vCPUs (AMD EPYC, Intel Xeon).", "melt and quench of the insulator on the channel with PET-MAD, 10 runs (274 atoms): 684 to 1,624 s each on 16 vCPUs (AMD EPYC, Intel Xeon).", "r²SCAN relaxation of the stack in our DFT code, 10 runs (370 atoms): 190 to 437 s each on 16 vCPUs (AMD EPYC, Intel Xeon)."]}